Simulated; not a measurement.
{"material": "amorphous SiO₂/largely crystalline HfO₂ with an oxide layer of 75% Ti and 25% Mg", "family": "dipole layers between amorphous silica and largely crystalline hafnia", "design": {"dopant": "Mg", "codopant": "Ti", "share": 75}, "added_cations_1e14_per_cm2": {"Mg": 1.81, "Ti": 5.44}, "method": "Learned potentials made this structure. NEP89 quenched the two films, and PET-MAD relaxed them, and then, with every mass set to 25 u, melted the middle of the stack at 5000 K, held it at 3200 K for 4.5 ps, cooled it to 1400 K in 9 ps and then to 100 K, and relaxed it. r²SCAN at 500 eV (PAW, Γ point, dipole correction) then relaxed it for up to 12 steps, towards 0.12 eV/Å. Atoms tagged 0 stayed where the potentials put them, and those tagged 2 moved as one body. The undoped stacks' and crystalline oxides' values were calculated beforehand in the DFT code, with the same PAW files. A threshold shift is the vacuum step of a blank, which is the same stack with a layer of HfO₂, less this stack's.", "check_against_measurements": "This method missed its check: for six elements, differences between mean shifts were 0.32 V off, where 0.25 was allowed and predicting no change gives 0.44. That supports a large change's direction, and not its size. The other quantities are unchecked. Measured with Ti alone, in other stacks: about +0.25 V for 1 nm of its oxide (Maeng et al., Applied Physics Letters 96, 082905, 2010).", "limits": "There is no silicon channel, gate metal or fixed charge, and the layer was put at the interface by hand. The potentials have no explicit long-range electrostatics. PET-MAD's energies favour large dipoles more than r²SCAN's do, so it probably exaggerates differences between layers. The slab's free faces can set its gap. The melt's height is fixed by an assumed volume for each oxide, which the added thickness mostly repeats.", "note": "This is one small glass. Its step scatters from glass to glass by 0.6 to 1.2 V, depending on the layer, so only the mean of many is a prediction. A state's shares are as the DFT code divides it among the atoms, and another division would give other shares.", "zero_of_the_shifts": "The blank only adds HfO₂ to HfO₂, which should shift nothing, yet its vacuum step lies 0.26 ± 0.05 V from that of the stack with no layer, for an unknown cause. So the zero of these shifts is unsure by about that much, and those from the blank were mostly more negative than the measured ones. This layer's mean shift is negative from the blank and positive from the stack with no layer, so the calculation doesn't show which way it moves a threshold.", "threshold_shift_of_all_cells_V": {"mean": -0.209, "standard_error": 0.064, "cells": 125, "mean_from_the_stack_with_no_layer": 0.057}, "r2SCAN": {"vacuum_step_hafnia_less_silica_eV": -1.103, "slab_gap_eV": 2.714, "highest_filled_state_shares": {"Si": 0.02, "O": 0.94, "Hf": 0.0, "Ti": 0.02, "Mg": 0.02}, "lowest_empty_state_shares": {"Si": 0.02, "O": 0.21, "Hf": 0.0, "Ti": 0.77, "Mg": 0.0}, "threshold_shift_V": -0.27, "largest_force_left_eV_per_angstrom": 0.113, "dopants": {"Mg": {"effective_coordination_number": 3.74, "oxygen_bond_angstrom": 1.986, "share_of_its_oxygens_on_Si": 0.12, "share_of_its_oxygens_on_Hf": 0.88}, "Ti": {"effective_coordination_number": 4.11, "oxygen_bond_angstrom": 1.846, "share_of_its_oxygens_on_Si": 0.3, "share_of_its_oxygens_on_Hf": 0.65}}, "Si_O_Si_bridges": 43, "oxygens_on_one_Si": 10, "O_O_bonds": 0}, "structure_from_the_learned_potentials": {"cell_angstrom": [10.5, 10.5, 29.0], "elements": "Si Si Si O Si O Si O O O O Si Si Si Si O O Si O Si Si O O Si O Si O O Si O O Si O Si O Si Si O Si Si Si O O O O O O O O Si O O O O Si O O O O O O O O O O O O O O O O O O Hf Hf O O O O O O O O O Hf O O O O O O O O Hf O O O Hf O Hf O O Hf O Hf Hf Hf O O O Hf O O Hf Hf O O Hf O O Hf Hf O O O Hf Hf O O Hf Hf O Hf O O O O Hf Hf O O Hf O O O O Ti Ti Ti Mg O O O O O Ti O O Ti O O O O Mg O Ti", "tags": "1011110001110111010111011010011010000100011100000101010010010000010101112111121121112221222121112212112211222222221122221121211112112121121212211111111111111111111111", "positions_angstrom": [[2.077, 6.465, 13.472], [4.583, 10.281, 6.282], [5.864, 5.672, 11.206], [2.564, 10.144, 12.122], [7.334, 10.189, 13.448], [8.469, 3.977, 10.2], [7.96, 3.932, 8.668], [3.571, 0.845, 5.524], [2.392, 4.998, 7.786], [1.712, 2.451, 13.093], [5.894, 6.621, 9.876], [8.705, 6.562, 11.993], [2.43, 1.911, 6.041], [1.602, 10.238, 10.714], [4.701, 2.832, 10.695], [2.681, 0.566, 9.801], [4.439, 0.126, 7.885], [1.901, 3.614, 12.005], [9.932, 1.533, 7.54], [9.575, 3.811, 11.377], [9.302, 0.896, 11.476], [3.188, 6.629, 14.565], [4.771, 2.489, 9.063], [3.578, 7.254, 11.19], [5.718, 4.056, 10.987], [3.667, 1.329, 8.687], [3.17, 6.496, 9.832], [2.744, 3.464, 5.613], [8.448, 7.494, 6.839], [8.781, 7.673, 13.126], [4.271, 8.719, 10.852], [3.612, 7.319, 6.569], [2.019, 4.991, 12.8], [7.721, 10.218, 6.101], [0.664, 5.128, 5.92], [2.115, 6.365, 8.618], [6.062, 6.389, 8.308], [9.159, 2.392, 12.1], [2.249, 4.91, 6.161], [8.604, 1.15, 8.394], [9.87, 1.815, 5.937], [0.414, 0.569, 11.475], [0.793, 9.002, 9.956], [9.174, 7.349, 10.644], [9.361, 3.34, 5.599], [0.924, 1.578, 5.472], [7.606, 2.42, 8.209], [9.434, 7.773, 8.117], [8.337, 8.736, 5.798], [10.256, 7.726, 9.518], [4.711, 6.505, 7.447], [3.221, 3.325, 11.094], [7.852, 10.403, 7.713], [8.382, 10.298, 12.19], [9.651, 4.77, 6.343], [9.295, 4.494, 7.915], [0.683, 6.423, 9.314], [6.132, 10.405, 5.755], [3.072, 6.178, 5.513], [9.543, 5.18, 12.239], [4.128, 8.732, 5.983], [7.008, 7.414, 7.533], [8.808, 6.131, 6.008], [6.715, 4.896, 8.297], [2.352, 7.602, 7.579], [6.858, 1.229, 13.643], [8.712, 0.802, 5.357], [2.318, 7.467, 12.177], [2.51, 1.845, 7.668], [8.922, 0.858, 9.915], [7.191, 6.02, 11.988], [0.636, 3.631, 10.96], [8.676, 1.718, 23.569], [3.097, 6.898, 19.47], [8.414, 0.088, 19.455], [1.836, 10.206, 17.814], [4.519, 8.716, 19.973], [8.645, 3.469, 21.615], [0.015, 10.034, 14.042], [10.344, 3.652, 18.079], [0.991, 8.704, 23.643], [5.013, 3.504, 18.348], [9.878, 5.24, 20.017], [1.99, 8.635, 19.75], [4.8, 5.206, 22.099], [8.679, 8.711, 23.579], [8.643, 10.458, 21.623], [4.529, 5.375, 19.967], [5.92, 3.46, 21.803], [3.43, 1.711, 23.581], [8.648, 6.968, 21.614], [4.552, 1.534, 19.93], [0.675, 6.963, 21.814], [3.274, 3.22, 19.44], [4.592, 6.267, 11.99], [5.784, 5.552, 16.264], [3.431, 8.702, 23.569], [7.389, 6.96, 23.196], [2.066, 4.93, 19.402], [10.056, 5.215, 22.1], [6.986, 7.126, 18.055], [4.435, 7.081, 17.921], [7.384, 3.464, 23.195], [3.396, 6.94, 21.621], [8.361, 7.039, 19.568], [3.056, 10.411, 19.546], [10.056, 8.71, 22.112], [3.39, 10.463, 21.624], [3.391, 3.451, 21.616], [3.429, 5.198, 23.575], [10.056, 1.712, 22.108], [0.989, 1.712, 23.638], [0.986, 5.212, 23.633], [7.387, 10.462, 23.203], [5.837, 8.748, 18.448], [7.338, 5.21, 19.832], [0.668, 3.462, 21.817], [2.14, 10.458, 23.213], [6.24, 8.708, 23.627], [0.669, 10.459, 21.829], [8.603, 3.534, 19.39], [5.887, 5.315, 18.388], [6.235, 5.211, 23.625], [1.99, 1.66, 19.759], [8.676, 5.219, 23.566], [1.611, 0.629, 13.77], [5.68, 1.548, 18.076], [4.371, 10.371, 17.86], [7.319, 1.942, 19.262], [2.139, 6.954, 23.206], [0.494, 8.579, 18.216], [1.683, 6.856, 17.928], [4.799, 1.712, 22.105], [9.771, 8.754, 19.885], [6.237, 1.717, 23.628], [9.708, 1.758, 19.966], [7.256, 8.814, 19.89], [4.807, 8.706, 22.103], [9.649, 0.072, 15.793], [5.915, 10.461, 21.819], [8.607, 1.759, 15.896], [2.14, 3.458, 23.204], [5.921, 6.956, 21.804], [8.021, 9.627, 14.812], [0.65, 6.859, 14.139], [6.955, 10.357, 17.938], [7.522, 5.145, 15.922], [2.742, 0.773, 16.544], [4.539, 10.134, 11.945], [0.529, 1.687, 18.398], [2.941, 2.291, 17.491], [10.291, 8.657, 16.278], [3.263, 0.293, 14.843], [9.765, 6.816, 18.148], [9.778, 0.061, 17.944], [7.113, 2.264, 15.072], [8.742, 6.416, 15.539], [5.904, 9.501, 12.956], [0.456, 5.339, 18.495], [7.668, 4.259, 17.554], [7.382, 3.999, 14.572], [1.017, 1.133, 15.816], [4.963, 1.343, 11.38], [4.18, 6.556, 16.043], [5.722, 1.972, 16.17], [9.696, 7.701, 14.71]]}, "structure_after_r2SCAN": {"cell_angstrom": [10.5, 10.5, 29.0], "elements": "Si Si Si O Si O Si O O O O Si Si Si Si O O Si O Si Si O O Si O Si O O Si O O Si O Si O Si Si O Si Si Si O O O O O O O O Si O O O O Si O O O O O O O O O O O O O O O O O O Hf Hf O O O O O O O O O Hf O O O O O O O O Hf O O O Hf O Hf O O Hf O Hf Hf Hf O O O Hf O O Hf Hf O O Hf O O Hf Hf O O O Hf Hf O O Hf Hf O Hf O O O O Hf Hf O O Hf O O O O Ti Ti Ti Mg O O O O O Ti O O Ti O O O O Mg O Ti", "tags": "1011110001110111010111011010011010000100011100000101010010010000010101112111121121112221222121112212112211222222221122221121211112112121121212211111111111111111111111", "positions_angstrom": [[2.011, 6.561, 13.526], [4.583, 10.281, 6.282], [5.856, 5.707, 11.212], [2.559, 10.184, 12.171], [7.295, 10.369, 13.497], [8.486, 4.012, 10.196], [7.96, 3.932, 8.668], [3.571, 0.845, 5.524], [2.392, 4.998, 7.786], [1.76, 2.488, 13.101], [5.881, 6.636, 9.871], [8.686, 6.643, 12.022], [2.43, 1.911, 6.041], [1.601, 10.261, 10.749], [4.686, 2.886, 10.691], [2.704, 0.572, 9.832], [4.439, 0.126, 7.885], [1.915, 3.698, 12.059], [9.932, 1.533, 7.54], [9.585, 3.893, 11.385], [9.303, 0.971, 11.482], [3.126, 6.811, 14.606], [4.771, 2.489, 9.063], [3.549, 7.258, 11.207], [5.733, 4.09, 10.976], [3.667, 1.329, 8.687], [3.158, 6.506, 9.84], [2.744, 3.464, 5.613], [8.448, 7.494, 6.839], [8.744, 7.765, 13.147], [4.245, 8.725, 10.887], [3.612, 7.319, 6.569], [1.981, 5.044, 12.933], [7.721, 10.218, 6.101], [0.664, 5.128, 5.92], [2.115, 6.365, 8.618], [6.062, 6.389, 8.308], [9.187, 2.468, 12.104], [2.249, 4.91, 6.161], [8.604, 1.15, 8.394], [9.87, 1.815, 5.937], [0.404, 0.597, 11.482], [0.801, 9.027, 9.965], [9.18, 7.397, 10.661], [9.361, 3.34, 5.599], [0.924, 1.578, 5.472], [7.606, 2.42, 8.209], [9.434, 7.773, 8.117], [8.337, 8.736, 5.798], [10.259, 7.747, 9.523], [4.711, 6.505, 7.447], [3.232, 3.433, 11.127], [7.852, 10.403, 7.713], [8.336, 10.446, 12.237], [9.651, 4.77, 6.343], [9.295, 4.494, 7.915], [0.68, 6.442, 9.313], [6.132, 10.405, 5.755], [3.072, 6.178, 5.513], [9.516, 5.254, 12.258], [4.128, 8.732, 5.983], [7.008, 7.414, 7.533], [8.808, 6.131, 6.008], [6.715, 4.896, 8.297], [2.352, 7.602, 7.579], [6.808, 1.393, 13.747], [8.712, 0.802, 5.357], [2.27, 7.479, 12.169], [2.51, 1.845, 7.668], [8.916, 0.882, 9.922], [7.173, 6.092, 11.995], [0.658, 3.736, 11.006], [8.54, 2.042, 23.704], [2.982, 7.214, 19.597], [8.291, 0.389, 19.571], [1.673, 10.568, 17.961], [4.379, 9.027, 20.104], [8.509, 3.792, 21.75], [0.008, 10.123, 14.107], [10.234, 3.953, 18.229], [0.855, 9.028, 23.778], [4.864, 3.82, 18.45], [9.755, 5.557, 20.151], [1.857, 8.954, 19.854], [4.664, 5.53, 22.234], [8.543, 9.034, 23.714], [8.507, 10.781, 21.758], [4.418, 5.709, 20.091], [5.784, 3.783, 21.938], [3.294, 2.034, 23.716], [8.512, 7.292, 21.749], [4.423, 1.856, 20.054], [0.539, 7.286, 21.949], [3.144, 3.53, 19.571], [4.569, 6.273, 11.998], [5.69, 5.859, 16.376], [3.295, 9.025, 23.704], [7.253, 7.283, 23.33], [1.952, 5.241, 19.535], [9.92, 5.538, 22.236], [6.856, 7.434, 18.208], [4.3, 7.391, 18.026], [7.248, 3.788, 23.33], [3.26, 7.264, 21.756], [8.234, 7.348, 19.707], [2.927, 10.731, 19.685], [9.92, 9.033, 22.247], [3.254, 10.787, 21.76], [3.255, 3.774, 21.75], [3.293, 5.521, 23.71], [9.92, 2.035, 22.242], [0.853, 2.036, 23.773], [0.85, 5.536, 23.768], [7.251, 10.785, 23.338], [5.715, 9.057, 18.597], [7.212, 5.509, 19.956], [0.532, 3.786, 21.952], [2.004, 10.781, 23.348], [6.104, 9.031, 23.762], [0.533, 10.783, 21.964], [8.485, 3.846, 19.521], [5.776, 5.616, 18.507], [6.099, 5.534, 23.76], [1.864, 1.984, 19.904], [8.54, 5.542, 23.701], [1.624, 0.699, 13.85], [5.556, 1.864, 18.195], [4.231, 10.69, 17.991], [7.2, 2.266, 19.358], [2.003, 7.277, 23.341], [0.359, 8.874, 18.338], [1.567, 7.158, 18.06], [4.663, 2.035, 22.24], [9.633, 9.079, 20.008], [6.101, 2.041, 23.763], [9.579, 2.053, 20.088], [7.12, 9.123, 20.034], [4.671, 9.029, 22.238], [9.617, 0.279, 15.852], [5.779, 10.784, 21.954], [8.524, 1.941, 15.967], [2.004, 3.782, 23.339], [5.785, 7.28, 21.94], [8.021, 9.775, 14.83], [0.591, 7.014, 14.184], [6.817, 10.663, 18.085], [7.425, 5.424, 16.025], [2.622, 1.042, 16.67], [4.524, 10.187, 11.918], [0.404, 1.975, 18.544], [2.789, 2.577, 17.6], [10.226, 8.883, 16.369], [3.197, 0.41, 15.017], [9.64, 7.122, 18.288], [9.638, 0.324, 18.027], [7.044, 2.487, 15.16], [8.661, 6.698, 15.634], [5.876, 9.651, 12.988], [0.341, 5.646, 18.632], [7.57, 4.571, 17.674], [7.335, 4.239, 14.702], [0.933, 1.35, 15.812], [4.944, 1.408, 11.396], [4.042, 6.806, 16.159], [5.66, 2.263, 16.284], [9.646, 7.926, 14.741]]}, "run_times": ["melt and quench of 2 cells with the learned potential PET-MAD, 64 runs (166 atoms): 2,293 to 5,733 s each on 4 vCPUs (AMD EPYC, Intel Xeon).", "r²SCAN relaxation, 127 runs (166 atoms): 90 to 1,188 s each on 16 vCPUs (AMD EPYC, Intel Xeon).", "HSE06 single point, 4 runs (166 atoms): 429 to 590 s each on 16 vCPUs (AMD EPYC)."]}